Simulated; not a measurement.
{"formula": "C13H8N2O5", "space_group": "P-1", "property": "Bader charges", "method": {"name": "r²SCAN+rVV10, with Bader's analysis of the density", "program": "our DFT code", "known_error": "In our tests on over 100 crystals, our DFT code's and VASP's mean charges of an element differed by 0.01 e in the median, and by about 0.3 e at most, in perchlorates, where our DFT code's match a calculation with all the electrons."}, "notes": ["Sites are numbered by element in the order of the structure's list, and are given only where an element's atoms differ by 0.05 e or more.", "A Bader charge is not an oxidation state: in a salt it's usually smaller, and in an alloy it also counts how the atoms share the space.", "Our own script averages the atoms' charges, and gives any maximum of the density on a bond between two like atoms of a non-metal or metalloid to those atoms.", "The remaining notes are on the crystal's structure and ground state.", "In a crystal of molecules, the gap in r²SCAN+rVV10 was typically 35 to 45% narrower than by G₀W₀ in our tests."], "structure": {"cell": {"a": 7.375, "b": 7.867, "c": 10.361, "alpha": 76.57, "beta": 85.62, "gamma": 69.96}, "sites": [["C", "2i", 0.0014, 0.0419, 0.2571], ["C", "2i", 0.0451, 0.2048, 0.2132], ["C", "2i", 0.0827, 0.8936, 0.1942], ["C", "2i", 0.1255, 0.9852, 0.6266], ["C", "2i", 0.1722, 0.2121, 0.1078], ["C", "2i", 0.2049, 0.9078, 0.0866], ["C", "2i", 0.252, 0.0678, 0.0428], ["C", "2i", 0.3067, 0.833, 0.6107], ["C", "2i", 0.3389, 0.4377, 0.4243], ["C", "2i", 0.3911, 0.6825, 0.7145], ["C", "2i", 0.4011, 0.8492, 0.4888], ["C", "2i", 0.4251, 0.2863, 0.5261], ["C", "2i", 0.4338, 0.4514, 0.3035], ["H", "2i", 0.0132, 0.6789, 0.7392], ["H", "2i", 0.0433, 0.7698, 0.2282], ["H", "2i", 0.2024, 0.5404, 0.4406], ["H", "2i", 0.2616, 0.7948, 0.0357], ["H", "2i", 0.3229, 0.6681, 0.8108], ["H", "2i", 0.3388, 0.9656, 0.4077], ["H", "2i", 0.3429, 0.0849, 0.9574], ["H", "2i", 0.372, 0.5667, 0.2217], ["O", "2i", 0.0826, 0.1353, 0.5476], ["O", "2i", 0.1225, 0.5202, 0.0994], ["O", "2i", 0.1856, 0.3968, 0.6726], ["O", "2i", 0.3576, 0.3756, 0.9843], ["O", "2i", 0.3973, 0.1242, 0.7381], ["N", "2i", 0.221, 0.3809, 0.0604], ["N", "2i", 0.329, 0.2686, 0.6546]], "relaxed_in": "r²SCAN+rVV10", "starting_structure": "a measured one from the Crystallography Open Database"}, "values": {"mean_charges_e": {"C": 0.11, "H": 0.12, "O": -0.63, "N": 0.37}, "charges_of_unlike_sites_e": {"C1": -0.03, "C2": 0.0, "C3": -0.03, "C4": 1.03, "C5": 0.23, "C6": 0.0, "C7": 0.01, "C8": 0.0, "C9": 0.01, "C10": -0.03, "C11": 0.01, "C12": 0.23, "C13": 0.0, "H1": 0.14, "H2": 0.11, "H3": 0.14, "H4": 0.09, "H5": 0.1, "H6": 0.13, "H7": 0.15, "H8": 0.09, "O1": -1.18, "O2": -0.5, "O3": -0.48, "O4": -0.49, "O5": -0.5}, "mean_basin_volumes_Å3": {"C": 10.2, "H": 5.7, "O": 16.4, "N": 6.9}}, "ground_state": {"method": "r²SCAN+rVV10", "program": "our DFT code", "energy_above_hull_meV_per_atom": 469, "magnetic_order": "none"}, "run_times": {"this_property": ["Our DFT code, r²SCAN+rVV10 single point with Bader charges (56 atoms, 75 k-points): 37 s on 16 vCPUs (AMD EPYC)."]}}